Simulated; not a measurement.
{"formula": "K2PbMnCl6", "space_group": "C2/m", "property": "refractive index and optical absorption", "method": {"name": "r²SCAN+U+rVV10 by independent particles, moved to HSE06's gap, without excitons, local fields, phonons or spin–orbit coupling", "program": "dft", "known_error": "We have no test on magnets, and in our tests on 54 other crystals with direct gaps over 1.2 eV, it missed the refractive index measured below the gap by 3% on average."}, "notes": ["In a magnet one shift for all transitions is crude, and those within an ion's own shell, which colour many such crystals, are missing. If p, d or f levels of Pb form a band edge, spin–orbit coupling mixes them, which can brighten a weak or forbidden transition, though not one that parity forbids.", "Spin–orbit coupling, which is left out, narrows the band gap by an estimated 0.60 eV, and may move the onsets by as much.", "The onsets share the error of HSE06's gap. In our tests on 44 magnetic insulators of 3d metals, HSE06 missed the measured gap, mostly an edge of absorption, by 0.7 eV on average, and was usually too wide.", "The remaining notes are on the crystal's structure and ground state.", "In our tests on five chlorides and bromides, the gap in r²SCAN with a U was up to 1.5 eV too narrow.", "With spin–orbit coupling a gap in r²SCAN+U+rVV10 is usually too narrow, so it needn't be nearer the real one than the gap without.", "r²SCAN+U+rVV10 can choose the wrong magnetic order, or give one to a crystal that really has none."], "values": {"refractive_index_at_long_wavelengths": 1.81, "electronic_permittivity": 3.29, "refractive_index_at_589_nm": 1.86, "refractive_index_at_589_nm_by_polarisation": {"along b": 1.85, "at 3° from a": 1.85, "nearly perpendicular to the ab plane": 1.88}, "birefringence_at_long_wavelengths": 0.027, "birefringence_at_589_nm": 0.03, "abbe_number": 25, "onset_of_direct_absorption_at_1_per_μm_eV": 4.58, "onset_above_band_gap_eV": 0.14, "onset_of_direct_absorption_at_10_per_μm_eV": 4.89, "direct_absorption_at_589_nm_per_μm": 0, "efficiency_of_an_ideal_solar_cell_0.5_μm_thick_by_direct_absorption_percent": 0.0}, "structure": {"cell": {"a": 12.497, "b": 7.33, "c": 7.462, "beta": 124.44}, "sites": [["K", "4i", 0.2441, 0, 0.7254], ["Pb", "2a", 0, 0, 0], ["Mn", "2d", 0, 0.5, 0.5], ["Cl", "4i", 0.2689, 0, 0.1613], ["Cl", "8j", 0.0605, 0.2602, 0.3287]], "relaxed_in": "r²SCAN+U+rVV10 (U = 1.7 eV on Mn)", "starting_structure": "a calculated one from the Alexandria database"}, "ground_state": {"method": "r²SCAN+U+rVV10", "program": "dft", "energy_above_hull_meV_per_atom": 42, "magnetic_order": "antiferromagnetic"}, "notes_on_the_results": {"notes": ["Every transition is moved up by 0.59 eV, which makes the least direct gap 4.51 eV, as in HSE06. The band gap in HSE06 is 4.44 eV, and without phonons nothing is absorbed between the two.", "The transition across r²SCAN+U+rVV10's least direct gap is forbidden or nearly so: its Kane energy 2|p|²/m is under 0.01 eV. The first transition at that point whose mean Kane energy is 1 eV or more lies 0.64 eV higher.", "The polarisations' onsets lie close together: their spread, from where one reaches 1 per μm to where all do, is 0.07 eV.", "Up to 12 eV, the mean ε₂, smoothed by 0.1 eV, has peaks of 3.6 at 5.4 eV, 3.8 at 6.3 eV and 3.9 at 10.1 eV."]}, "run_times": {"this_property": ["HSE06 single point with band energies (20 atoms, 15 k-points, bands at 9 k-points, spin-polarised): 89 s on 16 vCPUs (Intel Xeon).", "r²SCAN+U+rVV10 single point with independent-particle optics (20 atoms, 72 k-points, 199 bands, k·p interpolation between the k-points, spin-polarised): 79 s on 16 vCPUs (AMD EPYC).", "r²SCAN+U+rVV10 single point with independent-particle optics (20 atoms, 72 k-points, 1 k-point for the optics, 59 empty bands, spin-polarised): 58 s on 16 vCPUs (Intel Xeon).", "Together these used 60 vCPU-minutes."]}}